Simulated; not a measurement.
{"formula": "NaDyPd6O8", "space_group": "Pm-3", "property": "orbital make-up of the electronic states", "method": {"name": "r²SCAN, with Löwdin's projections of the states", "program": "our DFT code", "known_error": "In our tests on 61 crystals, our DFT code and VASP agreed within 0.05 eV on a centre and 1 point on a share nine times in ten, but another choice of orbitals often changes a share by 10 to 60% of itself, and typically moves a centre by 0.1 eV, or by 0.3 for an early metal's d and 0.7 for a metal's p."}, "notes": ["Our DFT code projects the states on free atoms' orbitals, made orthogonal by Löwdin's method, and our own script averages over energy, so counts and shares are approximate.", "A shell's centre is the mean energy of the middle 80% of its filled states, over all its element's atoms, and its marks are the means around their 10% and 90% points. Its count includes its share of the bonds, so a formally empty shell has one too.", "What a shell has below the lowest energy that is counted, as in the 2s bands of N, O and F, is left out, so its count can be short.", "Energies are from the Fermi level, and states are counted down to −12 eV. A shell may have gaps between its marks, so its centre is a mean and needn't be a level. Weight in a distant band can pull a mark far out, and the centre too.", "Densities of states are of both spins, and are converged to about 5%, except beside narrow peaks and in dips. Those at the Fermi level are averaged over about 0.1 eV, so beside a steep edge they take in its tail.", "The rest of the states lies in shells that aren't named, such as most elements' outer s, or in no orbital, as between the atoms. Most metals' empty p shells aren't projected on, so their neighbours' counts and shares take in part of that weight.", "The d shell of Dy is wide enough to take in part of the neighbours' states, so its weight in the filled states and at the Fermi level can be too high.", "The remaining notes are on the crystal's structure and ground state.", "Dy is calculated as trivalent, with its 4f electrons held in the core, so their moment and levels are left out. Its PAW file is pslibrary's, regenerated with an added f projector that was set by agreement with VASP."], "caution": "The crystal's structure or ground state is in some doubt; see the notes after the results.", "structure": {"cell": {"a": 5.752}, "sites": [["Na", "1a", 0, 0, 0], ["Dy", "1b", 0.5, 0.5, 0.5], ["Pd", "6f", 0.2492, 0, 0.5], ["O", "8i", 0.2589, 0.2589, 0.2589]], "relaxed_in": "r²SCAN", "starting_structure": "a calculated one from the Open Quantum Materials Database"}, "values": {"filled_shells": {"Dy 5d": {"electrons_per_atom": 1.3, "centre_eV": -4.93, "lower_mark_eV": -7.3, "upper_mark_eV": -1.8}, "Pd 4d": {"electrons_per_atom": 8.6, "centre_eV": -3.1, "lower_mark_eV": -6.6, "upper_mark_eV": -1.2}, "O 2p": {"electrons_per_atom": 4.9, "centre_eV": -4.95, "lower_mark_eV": -7.2, "upper_mark_eV": -1.6}}, "states_at_the_fermi_level_per_eV_per_atom": 0.14, "mean_states_per_eV_per_atom_in_ranges_from_the_fermi_level": {"−1.5 to 0 eV": 0.54, "−0.3 to 0 eV": 0.19, "0 to 0.3 eV": 0.1, "0 to 1.5 eV": 0.25}, "shares_at_the_fermi_level_percent": {"Pd 4d": 74, "O 2p": 19, "the rest": 7}, "states_at_the_fermi_level_per_eV_per_atom_of_its_element": {"Dy 5d": 0.004, "Pd 4d": 0.28, "O 2p": 0.053}}, "ground_state": {"method": "r²SCAN", "program": "our DFT code", "energy_above_hull_meV_per_atom": 0, "magnetic_order_without_4f_moments": "none"}, "notes_on_the_results": {"notes": ["Within 1.5 eV of the Fermi level the density of states, per eV and atom and averaged over about 0.1 eV, is highest (1.47) at the lower end of that range. Within 1.5 eV of the Fermi level it is lowest (0.083) at +0.20 eV.", "The remaining notes are on the crystal's structure and ground state.", "The ground state's bands, in r²SCAN, touch or overlap only slightly, and that functional can close a real gap."]}, "run_times": {"this_property": ["Our DFT code, r²SCAN single point with density of states (16 atoms, 6×6×6 k-mesh, 12×12×12 k-mesh for the density of states): 13 s on 16 vCPUs (AMD EPYC)."]}}